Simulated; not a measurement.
{"formula": "SbSI", "space_group": "Pnma", "property": "relaxed structure and ground state", "method": {"name": "PBEsol", "program": "dft", "in_general": "The crystal is relaxed with density functional theory in a plane-wave PAW code, using PBEsol, a GGA functional, with spin. DFT starts from a learned potential's guess (PET-MAD or PET-OMat) where that lies near the starting structure, and from the starting structure too where the guess goes far. A few collinear magnetic orders are tried wherever a moment survives, and the relaxation keeps the starting symmetry unless such an order lowers it. All this is at 0 K, for perfectly ordered crystals, without zero-point energy, spin–orbit coupling, a Hubbard U or long-range dispersion forces.", "caveats": ["Spin–orbit coupling, which is left out, may narrow this gap. In our tests on 207 iodides, pooled over methods from PBE and r²SCAN to hybrids and G₀W₀, it took 0.2 eV off the gap in the median, and up to 0.5."]}, "values": {"volume_Å3_per_atom": 28.97, "density_g_per_cm3": 5.36, "formation_energy_eV_per_atom": -0.342, "band_gap_eV": 1.49, "least_direct_gap_eV": 1.59, "magnetic_order": "none"}, "structure": {"cell": {"a": 8.462, "b": 4.038, "c": 10.173}, "sites": [["Sb", "4c", 0.1206, 0.25, 0.1249], ["S", "4c", 0.3417, 0.25, 0.4552], ["I", "4c", 0.0164, 0.25, 0.6732]], "relaxed_in": "PBEsol", "starting_structure": "a measured one from the Crystallography Open Database", "before_relaxation": {"space_group": "Pnma", "cell": {"a": 8.52, "b": 4.1, "c": 10.13}, "sites": [["Sb", "4c", 0.1189, 0.25, 0.1243], ["S", "4c", 0.3404, 0.25, 0.4502], ["I", "4c", 0.008, 0.25, 0.6724]]}}, "measured": ["Measured at an unlisted temperature: a = 8.520 Å, b = 4.100 Å and c = 10.130 Å (Kikuchi et al., Journal of the Physical Society of Japan 23, 337, 1967; COD 1537520). The relaxed volume is 1.8% smaller. In the measured cell, the relaxed fractional coordinates put every atom within 0.08 Å of its measured place."], "notes_on_the_results": {"notes": ["Relaxed SbSI: space group Pnma, 12 atoms in the primitive cell, 28.97 Å³ per atom, 5.36 g/cm³", "Neighbours: Sb has 3 S (1 at 2.50 and 2 at 2.68 Å) and 4 I (2 at 3.10 and 2 at 3.71 Å). S has 3 Sb (1 at 2.50 and 2 at 2.68 Å). I has 4 Sb (2 at 3.10 and 2 at 3.71 Å, the nearest two 81° apart). The shortest Sb–Sb distance is 3.83 Å.", "The strongest bonds, judged by their lengths, form chains, and the shortest contact between those is S–I at 3.53 Å.", "Formation energy: −0.342 eV per atom, from rhombohedral Sb (space group R-3m), orthorhombic S₈ (space group Fddd) and solid I₂ (space group Cmce).", "Magnetism: no moments survive from a start with parallel spins.", "Band gap (PBEsol): 1.49 eV, indirect, from a point near k = (0.5, 0.13, 0) to a point near k = (0.29, 0, 0.42). The least direct gap is 1.59 eV, at a point near k = (0.24, 0, 0.38). Spin–orbit coupling, which is left out, may narrow this gap. In our tests on 207 iodides, pooled over methods from PBE and r²SCAN to hybrids and G₀W₀, it took 0.2 eV off the gap in the median, and up to 0.5. Here k is in the reciprocal axes of the conventional cell."]}, "run_times": {"this_calculation": ["PBEsol single point (12 atoms, 36 k-points, spin-polarised): 26 s on 4 vCPUs (Intel Xeon).", "PBEsol relaxation (12 atoms, 36 k-points, 12 steps): 2.9 min on 4 vCPUs (Intel Xeon).", "PBEsol relaxation (12 atoms, 120 k-points, 4 steps): 9 s on 16 vCPUs (AMD EPYC).", "PBEsol single point with band energies, 5 runs (12 atoms, 36 k-points): from 8 s (bands at 7 k-points) to 35 s (bands at 69 k-points) on 4 vCPUs, summing to 1.7 min.", "Together these used 23 vCPU-minutes."]}}